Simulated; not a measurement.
{"formula": "Ca3CoAl4O10", "space_group": "Pca2_1", "property": "Bader charges", "method": {"name": "r²SCAN+U (U = 2.3 eV on Co), with Bader's analysis of the density", "program": "our DFT code", "known_error": "In our tests on over 100 crystals, our DFT code's and VASP's mean charges of an element differed by 0.01 e in the median, and by about 0.3 e at most, in perchlorates, where our DFT code's match a calculation with all the electrons."}, "notes": ["Sites are numbered by element in the order of the structure's list, and are given only where an element's atoms differ by 0.05 e or more.", "A Bader charge is not an oxidation state: in a salt it's usually smaller, and in an alloy it also counts how the atoms share the space.", "Our own script averages the atoms' charges, and gives any maximum of the density on a bond between two like atoms of a non-metal or metalloid to those atoms.", "The remaining notes are on the crystal's structure and ground state.", "In our tests on oxides, the gap in r²SCAN with a U missed measured ones by 0.5 eV on average, and was about as often too wide as too narrow.", "r²SCAN+U can choose the wrong magnetic order, or give one to a crystal that really has none."], "caution": "The crystal's structure or ground state is in some doubt; see the notes after the results.", "values": {"mean_charges_e": {"Ca": 1.62, "Co": 1.29, "Al": 2.56, "O": -1.64}, "charges_of_unlike_sites_e": {"O1": -1.56, "O2": -1.64, "O3": -1.7, "O4": -1.7, "O5": -1.54, "O6": -1.62, "O7": -1.69, "O8": -1.54, "O9": -1.68, "O10": -1.69}, "mean_basin_volumes_Å3": {"Ca": 12.4, "Co": 11.4, "Al": 3.5, "O": 16.7}}, "structure": {"cell": {"a": 16.785, "b": 5.123, "c": 10.681}, "sites": [["Ca", "4a", 0.1066, 0.213, 0], ["Ca", "4a", 0.1099, 0.2125, 0.3515], ["Ca", "4a", 0.2087, 0.2312, 0.6609], ["Co", "4a", 0.0794, 0.6486, 0.523], ["Al", "4a", 0.0302, 0.1384, 0.6752], ["Al", "4a", 0.0754, 0.638, 0.8215], ["Al", "4a", 0.1642, 0.7668, 0.1716], ["Al", "4a", 0.2479, 0.707, 0.9205], ["O", "4a", 0.0055, 0.5138, 0.9257], ["O", "4a", 0.0555, 0.4711, 0.682], ["O", "4a", 0.0713, 0.9319, 0.172], ["O", "4a", 0.0718, 0.979, 0.8087], ["O", "4a", 0.0869, 0.0204, 0.5486], ["O", "4a", 0.1656, 0.43, 0.1716], ["O", "4a", 0.1698, 0.5123, 0.8608], ["O", "4a", 0.1818, 0.4885, 0.4805], ["O", "4a", 0.2115, 0.9142, 0.0404], ["O", "4a", 0.2139, 0.9106, 0.3009]], "relaxed_in": "r²SCAN+U (U = 2.3 eV on Co)", "starting_structure": "a calculated one from the Materials Project"}, "ground_state": {"method": "r²SCAN+U", "program": "our DFT code", "energy_above_hull_meV_per_atom": 10, "magnetic_order": "ferromagnetic", "kind_of_order_is_decided_in_this_method": false}, "notes_on_the_results": {"notes": ["The remaining notes are on the crystal's structure and ground state.", "The magnetic order is undecided, since the lowest states are too close to rank with confidence.", "The gap depends on the order: in r²SCAN+U and on the same k-points, another state, with opposed spins and no net moment, has a gap that is 0.17 eV wider."]}, "run_times": {"this_property": ["Our DFT code, r²SCAN+U single point with Bader charges (72 atoms, 48 k-points, spin-polarised): 5.5 min on 16 vCPUs (AMD EPYC)."]}}